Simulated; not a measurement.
{"material": "amorphous As₂₇Ge₁₅Se₄₃Te₁₅", "family": "infrared chalcogenide glasses", "design": {"base": "Se", "second": "Ge", "second_percent": 15, "third": "As", "third_percent": 27, "fourth": "Te", "fourth_percent": 15}, "nominal_atomic_percent": {"As": 27.0, "Ge": 15.0, "Se": 43.0, "Te": 15.0}, "method": "One cell of this glass, which learned potentials quenched from the melt and DFT then relaxed. One cell's values scatter about the glass's. The melts were cooled under a load, which was chosen to bring six trial glasses near their measured densities. So fast a quench leaves more disorder than a real glass has, and the composition may really crystallise or unmix. VASP then calculated the cells in r²SCAN+rVV10 at one k-point, without spin. A cell counts as relaxed if no force is over 0.15 eV/Å. A learned potential proposes how the ions follow a strain or a field, and directions in which it slides are pinned. That can leave one cell's modulus a fifth too high. The moduli are Voigt's averages, an upper bound. Neighbours are counted within 0.4 Å of the sum of their covalent radii but not across four-membered rings, and their means are over the atoms. The mean bond length averages each kind of bond's median. The formation energy is from the elements' crystals and molecules, whose runs had their own cutoff and k-meshes, with no correction. The electrons' responses are plain r²SCAN's. The spectrum is of independent electrons on a finer mesh, with the empty bands raised by HSE06's shift. Tauc's line is fitted where α is 100,000 to 400,000 per cm. The index is at 1550 nm, from that spectrum alone. The index leaves out the defects' absorption, below the Tauc gap or under 0.25 eV in r²SCAN. A nearly gapless cell's index can be a fifth from the others'.", "check_against_measurements": {"summary": "Against measurements on chalcogenide films and glasses, this method's mean error, and its root-mean-square error in a change, were: density 3% low and 4% (32 cases, and 1 with no value); Young's modulus 14% low and 20% (32 cases); index 7% high and 11% (18 cases); dielectric constant κ 4% high and 24% (8 cases, and 2 with no value); Tauc gap 22% low and 29% (27 cases). Over amorphous materials of all sorts, they were 1% high and 2% for 50 bond lengths, and 1% high and 13% for 53 coordination numbers. Between like materials the Tauc gap did no better than predicting no change. There were too few cases to judge dielectric constant κ. No formation energy or thermal conductivity was compared.", "properties": {"density": {"bar": "met", "least_change_taken_as_resolved": "10%"}, "Young's modulus": {"bar": "missed, with an error in a change of 20%, against a bar of 13% and 44% for predicting no change", "least_change_taken_as_resolved": "22%"}, "refractive index": {"bar": "missed, with an error in a change of 11%, against a bar of 3.5% and 22% for predicting no change", "least_change_taken_as_resolved": "13%"}, "mean bond length": {"bar": "missed, with an error in a change of 2.7% among films, against a bar of 2% and 22% for predicting no change", "least_change_taken_as_resolved": "4%"}, "mean coordination number": {"bar": "missed, with an error in a change of 13% (15% among films), against a bar of 10% and 69% for predicting no change", "least_change_taken_as_resolved": "17%"}}, "failed": {"Tauc gap, between like materials": "an error in a change of 29%, against a bar of 9% and 24% for predicting no change"}}, "atoms_in_the_cell": {"As": 26, "Ge": 15, "Se": 42, "Te": 15}, "density_g_per_cm3": 4.517, "youngs_modulus_gpa": 16.935, "mean_coordination": 2.571, "mean_bond_length_angstrom": 2.462, "formation_energy_ev_per_atom": -0.078, "refractive_index": 2.829, "tauc_gap_ev": 1.42, "bulk_modulus_gpa": 11.887, "shear_modulus_gpa": 6.707, "hse06_gap_between_levels_at_gamma_ev": 1.561, "failures": ["It gave no response to a field. Its Born charges missed their sum rule by over 0.1 e an atom, as a stalled run's can, and it is left out."], "structure_from_the_learned_potential": {"cubic_cell_side_angstrom": 14.547, "positions_angstrom": {"As": [[5.64, 10.881, 8.105], [1.9, 6.612, 6.922], [6.896, 8.344, 3.14], [9.64, 4.968, 13.122], [11.601, 12.573, 8.708], [7.692, 11.899, 4.53], [5.36, 14.527, 3.695], [7.665, 2.374, 9.566], [11.783, 0.248, 7.485], [7.594, 8.353, 0.729], [2.945, 3.981, 9.481], [12.901, 6.226, 2.438], [8.479, 5.799, 8.414], [10.977, 4.107, 0.498], [3.242, 12.236, 5.239], [7.501, 5.372, 1.604], [10.582, 7.229, 13.071], [1.141, 4.412, 7.738], [4.744, 5.955, 13.766], [4.988, 5.236, 1.585], [3.656, 3.914, 4.366], [11.924, 13.473, 1.697], [3.517, 9.775, 5.068], [3.815, 9.3, 7.488], [7.977, 14.268, 12.442], [13.94, 12.758, 9.583]], "Ge": [[5.137, 2.216, 7.174], [1.501, 5.899, 12.027], [10.744, 12.134, 5.587], [4.335, 14.114, 12.608], [2.049, 2.965, 6.017], [12.878, 12.122, 12.994], [14.148, 8.936, 12.322], [12.944, 7.138, 7.732], [14.452, 11.245, 0.172], [0.528, 7.373, 4.996], [10.685, 5.863, 9.44], [6.439, 11.248, 13.37], [2.601, 2.861, 13.528], [3.028, 2.203, 2.646], [2.989, 10.88, 12.562]], "Se": [[7.664, 14.002, 3.241], [0.857, 3.615, 12.089], [4.979, 1.288, 1.678], [0.71, 6.05, 3.046], [6.716, 0.735, 8.079], [14.173, 8.892, 0.124], [13.853, 6.722, 11.61], [1.572, 9.628, 11.164], [9.86, 11.12, 3.644], [11.055, 4.358, 11.268], [11.364, 8.162, 9.148], [4.934, 9.5, 12.808], [0.54, 7.907, 8.375], [12.347, 4.866, 8.055], [13.666, 11.903, 2.306], [5.759, 2.99, 5.002], [3.054, 1.112, 7.146], [3.132, 6.226, 10.32], [12.226, 10.986, 7.016], [4.734, 3.689, 12.919], [12.731, 7.686, 5.409], [5.991, 0.979, 11.74], [11.864, 14.158, 5.14], [1.126, 9.673, 4.785], [2.318, 0.538, 13.381], [8.677, 12.57, 6.679], [13.476, 13.96, 11.635], [2.232, 11.734, 0.11], [13.188, 5.136, 0.347], [10.931, 12.494, 14.279], [5.393, 13.07, 14.449], [12.322, 10.288, 11.579], [1.805, 3.529, 1.105], [3.562, 12.581, 10.992], [7.686, 10.762, 0.769], [7.705, 12.049, 11.512], [2.461, 6.759, 14.019], [4.255, 12.441, 3.062], [5.064, 4.288, 8.356], [7.791, 6.236, 3.806], [5.127, 12.733, 6.679], [8.834, 3.498, 7.806]], "Te": [[8.546, 8.183, 11.604], [7.565, 9.489, 6.936], [5.606, 7.472, 6.977], [10.179, 8.017, 0.979], [11.441, 4.775, 4.276], [1.473, 0.26, 3.445], [9.494, 0.671, 10.479], [13.451, 0.906, 0.789], [7.136, 6.004, 10.707], [14.321, 0.363, 8.121], [10.191, 2.428, 3.675], [8.14, 2.83, 1.786], [4.433, 7.595, 2.544], [14.52, 2.247, 4.627], [11.435, 1.872, 13.751]]}}, "structure_relaxed_by_dft": {"cubic_cell_side_angstrom": 14.486, "positions_angstrom": {"As": [[5.77, 10.796, 8.132], [2.004, 6.578, 6.929], [6.877, 8.271, 3.12], [9.532, 4.977, 13.029], [11.555, 12.417, 8.737], [7.573, 11.87, 4.633], [5.242, 0.038, 3.762], [7.706, 2.504, 9.368], [11.87, 0.233, 7.595], [7.584, 8.337, 0.706], [3.017, 3.916, 9.455], [12.955, 6.105, 2.457], [8.516, 6.068, 8.263], [10.884, 4.049, 0.44], [3.249, 12.164, 5.356], [7.393, 5.356, 1.5], [10.621, 7.183, 13.093], [1.176, 4.408, 7.773], [4.691, 5.914, 13.662], [4.872, 5.216, 1.539], [3.531, 3.938, 4.309], [11.794, 13.447, 1.801], [3.69, 9.734, 5.132], [3.896, 9.218, 7.568], [7.72, 14.333, 12.199], [13.898, 12.517, 9.645]], "Ge": [[5.219, 2.264, 7.031], [1.497, 5.877, 11.942], [10.689, 12.071, 5.6], [4.235, 14.043, 12.456], [2.052, 2.946, 6.042], [12.761, 12.064, 13.057], [14.036, 8.848, 12.341], [12.97, 7.181, 7.68], [14.309, 11.174, 0.291], [0.653, 7.274, 4.975], [10.67, 5.948, 9.389], [6.392, 11.238, 13.335], [2.575, 2.813, 13.432], [2.903, 2.177, 2.635], [2.912, 10.79, 12.61]], "Se": [[7.566, 13.97, 3.355], [0.88, 3.583, 11.936], [4.896, 1.308, 1.713], [0.819, 5.819, 3.123], [6.974, 0.858, 7.77], [14.051, 8.804, 0.209], [13.774, 6.66, 11.539], [1.56, 9.46, 11.225], [9.74, 11.116, 3.664], [10.984, 4.393, 11.172], [11.398, 8.236, 9.088], [4.894, 9.459, 12.826], [0.626, 7.908, 8.348], [12.324, 4.918, 8.014], [13.505, 11.825, 2.424], [5.709, 3.071, 4.849], [3.169, 1.106, 7.108], [3.216, 6.166, 10.31], [12.255, 10.944, 6.969], [4.734, 3.599, 12.87], [12.792, 7.638, 5.341], [5.729, 0.841, 11.176], [11.706, 14.196, 5.237], [1.312, 9.555, 4.666], [2.227, 0.503, 13.228], [8.652, 12.449, 6.786], [13.42, 13.837, 11.623], [2.157, 11.672, 0.206], [13.115, 5.193, 0.295], [10.802, 12.48, 14.324], [5.337, 13.108, 14.334], [12.221, 10.234, 11.616], [1.653, 3.425, 1.031], [3.424, 12.417, 10.952], [7.546, 10.742, 0.862], [7.7, 12.003, 11.481], [2.399, 6.648, 13.986], [4.172, 12.4, 3.129], [5.091, 4.305, 8.259], [7.731, 6.118, 3.731], [5.197, 12.676, 6.716], [8.706, 3.754, 7.595]], "Te": [[8.696, 8.308, 11.573], [7.612, 9.382, 6.9], [5.633, 7.366, 6.875], [10.162, 8.067, 1.025], [11.3, 4.65, 4.116], [1.399, 0.222, 3.514], [9.446, 0.725, 10.383], [13.36, 0.881, 0.834], [7.13, 6.314, 10.508], [14.433, 0.117, 8.112], [9.869, 2.356, 3.646], [8.205, 2.828, 1.488], [4.401, 7.588, 2.55], [14.401, 2.177, 4.768], [11.421, 1.833, 13.613]]}}, "run_times": ["melt and quench on a learned NEP in LAMMPS, and an anneal on PET-MAD-S 1.6, 6 runs (98 to 102 atoms): 1,166 to 1,223 s each on 4 vCPUs (AMD EPYC).", "r²SCAN+rVV10 relaxation in VASP, 6 runs (98 to 102 atoms): 534 to 2,353 s each on 16 vCPUs (AMD EPYC, Intel Xeon).", "r²SCAN response to a field in VASP, 4 runs (98 to 102 atoms): 2,506 to 2,925 s each on 16 vCPUs (AMD EPYC).", "r²SCAN+rVV10 elastic constants in VASP, 6 runs (98 to 102 atoms): 646 to 1,328 s each on 16 vCPUs (AMD EPYC, Intel Xeon).", "HSE06 levels in VASP, 4 runs (98 to 102 atoms): 155 to 340 s each on 16 vCPUs (AMD EPYC, Intel Xeon).", "r²SCAN optical spectrum in VASP, 4 runs (98 to 102 atoms): 458 to 662 s each on 16 vCPUs (AMD EPYC).", "r²SCAN+rVV10 force constants in VASP, 3 runs (98 to 102 atoms): 566 to 833 s each on 16 vCPUs (AMD EPYC, Intel Xeon)."]}